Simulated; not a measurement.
{"formula": "BP", "space_group": "F-43m", "property": "self-trapping of a carrier as a small polaron", "of": {"carrier": "electron"}, "method": {"name": "r²SCAN supercell at one k-point, searched from several distortions in PBEsol, with the carrier's self-interaction avoided by taking its energy from an orbital of the distorted, neutral cell and its forces from a run with a twentieth of it", "program": "VASP 6.6.1, with our DFT code for the permittivities", "known_error": "In 34 cases in oxides and halides, of which only three were free holes, it agreed with measurement on whether a carrier traps itself."}, "notes": ["A starting distortion around a single atom was calculated for B, and for no other element.", "The remaining notes are on the crystal's structure and ground state.", "The gap in r²SCAN is typically 20 to 30% too narrow, by our tests."], "structure": {"cell": {"a": 4.537}, "sites": [["B", "4a", 0, 0, 0], ["P", "4c", 0.25, 0.25, 0.25]], "relaxed_in": "r²SCAN", "starting_structure": "a measured one from the Crystallography Open Database"}, "values": {"trapping_energy_eV": 0.0}, "ground_state": {"method": "r²SCAN", "program": "our DFT code", "energy_above_hull_meV_per_atom": 0, "magnetic_order": "none"}, "notes_on_the_results": {"notes": ["The supercell has 54 atoms, and its images lie 9.6 Å apart. In that cell, at one mean-value k-point, away from Γ, VASP relaxed two starting distortions with PBEsol, in which none bound the electron, and then the likeliest of them with r²SCAN. In r²SCAN, at that k-point, the undistorted cell's lowest empty orbital is 57% on B and 43% on P, counting only what lies within spheres about the atoms, which would miss much of it if it is s-like.", "No self-trapped electron was found. From the likeliest starting structure it spread too far to count as localised in both functionals, even when the forces that it exerts on the atoms were artificially increased. So the trapping energy is given as 0. A large polaron, wider than the cell, isn't ruled out."]}, "run_times": {"this_property": ["Our DFT code, r²SCAN single point (2 atoms, 7×7×7 k-mesh): 2 s on 4 vCPUs (AMD EPYC).", "Our DFT code, r²SCAN DFPT Γ-point phonons, permittivity and Born charges with their ground state (2 atoms, 7×7×7 k-mesh, 7×7×7 k-mesh for the density and further k-points of its own for the field's response): 4 s on 4 vCPUs (AMD EPYC)."]}}